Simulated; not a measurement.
{"material": "Hf0.5Zr0.5O2 with Y on 6.25% of the cation sites and compensating vacancies on 1.56% of the O sites, as a (111) film at -3% biaxial strain", "wanted": "its permittivity, stiffness and piezoelectric constants", "series": ["Hf0.5Zr0.5O2 with 2 X on cation sites and 1 anion vacancy, in a cell of 32 formula units, as a (111) film at -3% strain: the element X changes", "Hf0.5Zr0.5O2 with 2 Y on cation sites and 1 anion vacancy, in a cell of 32 formula units, as a (111) film: the strain changes", "Fluorite oxides with 2 Y on cation sites and 1 anion vacancy, in a cell of 32 formula units, as a (111) film at -3% strain: the host changes"], "method": "Plane-wave PAW DFT in our DFT code, at 0 K, in a neutral periodic cell of 32 formula units, Hf15Zr15Y2O63, with a smooth cutoff centred at 570 eV (510 in HSE06). Structures were searched with the learned potential PET-MAD, and relaxed on the forces of r²SCAN+rVV10. The cations are in one fixed quasi-random arrangement. Vacancies and guest anions are on the lowest sites that a search of each stress-free phase found. The search for the tetragonal phase leans against forms in which Hf and Zr lose their eighth bond, so such a form can lie lower. The film is a bulk cell with no surfaces, whose plane is held at this strain from the same composition's stress-free polar phase (positive is tensile). It can stretch and shear out of that plane. The other phases are clamped to that plane, each in the lowest of the orientations that fit it best. One that wasn't found may last in an orientation that fits less well. Values in r²SCAN, PBEsol and LDA are each relaxed again in that functional, on its own lattice. Gaps are between the last filled and the first empty level on four k-points that include Γ, after a search for lower electronic states, and HSE06's are on the r²SCAN+rVV10 structures. Optical permittivities and Born charges are by perturbation theory, on k-points that our DFT code refines. The ions' harmonic response, the stiffness and the Berry phases are by finite differences on the k-point (¼, ¼, ¼).", "definitions": "Permittivities are relative and at fixed strain, stiffnesses are at fixed field, and piezoelectric constants are the proper ones. All are those of one domain, with no part from moving walls, hopping defects or a change of phase. Axes 1, 2 and 3 are x, y and z, which lie along or near each cell's a, b and c. In the polar phase a is the long axis, and c points along the polarisation as counted from the fluorite structure. The tetragonal phase has a cell like the fluorite's, and its fourfold axis is that of its largest shift, which is usually a. d33f is along the normal of the film, with the plane across it clamped. A mean is a third of the trace. Stiffnesses are the slopes of the stress in the strained state, and C13 is that of σ3. The effective polar frequency is that at which one vibration with all the Born charges' strength would give the ions' part of the permittivity. The shifts are means along axis 3, for a field or a strain along it, and linearity is tested only there. Coordinations are Hoppe's effective ones.", "known_errors": ["Mean errors of r²SCAN+rVV10 against measurements at room temperature, with marks that were set beforehand: monoclinic and polar fluorites' static permittivity, 17% on 4 values (mark 25%); bulk yttria-stabilised zirconia's static permittivity, 21% on 4 values (mark 20%) and 44% on 1 change with doping, which misses; doped tetragonal and cubic films' static permittivity, 41% on 6 values (mark 25%), which misses; yttria-stabilised zirconia's optical permittivity, 9% on 1 value (mark 10%).", "For HfO2 and its alloys alone, the sizes were off by these amounts: static permittivity −31 to +145% (8 values).", "For ZrO2 and its alloys alone, the sizes were off by these amounts: static permittivity −11 to +27% (6 values); optical permittivity +9% (1 value).", "Laboratories differ by up to about half on these permittivities. Stiffnesses, piezoelectric constants, strained films and uncompensated vacancies weren't checked against measurements.", "Against denser k-meshes, in one or two doped cells, the semilocal permittivities, stiffnesses and e33 moved by 0.2% at most, and the shears' e by under 2%, but the one k-point splits tetragonal HfO2's two equal principal values by up to 6%.", "In 16 polar cells VASP, along our DFT code's patterns of shifts, differed on average by 2.9% in the ions' part of ε33, 3.7% in e33 and 0.6% in C33.", "In 3 doped hafnias, the standard deviation between two or three quasi-random arrangements was 0 to 2% in the monoclinic phase's mean static permittivity, 1 to 5% in the polar one's, 18 to 39% in the tetragonal one's and 7 to 43% in e33.", "In 5 doped zirconias, the standard deviation between two or three quasi-random arrangements was 0 to 1% in the monoclinic phase's mean static permittivity, 1 to 10% in the polar one's, 2 to 7% in the tetragonal one's and 3 to 32% in e33."], "doubts": ["Some of these results are doubtful; see the notes after them."], "phases": {"polar orthorhombic (Pca2₁)": {"mean_static_permittivity": {"r²SCAN+rVV10": 22.8, "r²SCAN": 23.4, "PBEsol": 24.2, "LDA": 24.0}, "static_permittivity_normal_to_the_film": {"r²SCAN+rVV10": 23.5, "r²SCAN": 24.3, "PBEsol": 24.9, "LDA": 23.7}, "static_permittivity_11_22_33": {"r²SCAN+rVV10": [18.9, 22.7, 26.6], "r²SCAN": [19.4, 23.6, 27.2], "PBEsol": [20.1, 24.6, 27.9], "LDA": [19.3, 23.6, 28.9]}, "mean_optical_permittivity": {"r²SCAN+rVV10": 4.83, "r²SCAN": 4.81, "PBEsol": 5.26, "LDA": 5.26}, "e33_C_per_m2": {"r²SCAN+rVV10": -2.34, "r²SCAN": -1.95, "PBEsol": -2.2, "LDA": -2.83}, "e31_C_per_m2": {"r²SCAN+rVV10": -0.53, "r²SCAN": -0.63, "PBEsol": -0.41, "LDA": 0.13}, "e32_C_per_m2": {"r²SCAN+rVV10": -1.96, "r²SCAN": -1.84, "PBEsol": -1.85, "LDA": -2.06}, "e15_C_per_m2": {"r²SCAN+rVV10": 0.01, "r²SCAN": -0.03, "PBEsol": 0.02, "LDA": 0.17}, "e24_C_per_m2": {"r²SCAN+rVV10": 0.85, "r²SCAN": 0.87, "PBEsol": 0.92, "LDA": 1.01}, "d33f_pm_per_V": {"r²SCAN+rVV10": -4.92, "r²SCAN": -5.26, "PBEsol": -4.82, "LDA": -4.83}, "C11_C22_C33_GPa": {"r²SCAN+rVV10": [424, 407, 391], "r²SCAN": [407, 409, 404], "PBEsol": [404, 393, 381], "LDA": [429, 411, 385]}, "C23_C13_C12_GPa": {"r²SCAN+rVV10": [140, 156, 192], "r²SCAN": [143, 148, 181], "PBEsol": [139, 154, 186], "LDA": [145, 179, 210]}, "C44_C55_C66_GPa": {"r²SCAN+rVV10": [85, 84, 124], "r²SCAN": [82, 78, 119], "PBEsol": [78, 77, 117], "LDA": [80, 81, 124]}, "gap_eV": {"r²SCAN+rVV10": 3.77, "r²SCAN": 3.86, "PBEsol": 3.36, "LDA": 3.32, "HSE06": 4.87}, "lattice_constants_A": {"r²SCAN+rVV10": [5.187, 5.01, 5.06], "r²SCAN": [5.202, 5.022, 5.077], "PBEsol": [5.179, 5.005, 5.056], "LDA": [5.132, 4.968, 5.015]}, "what_explains_them_in_r²SCAN+rVV10": {"angles_deg": [87.4, 87.7, 87.9], "volume_per_cation_site_A3": 32.8, "density_g_per_cm3": 8.277, "by_element": {"Y": {"coordination": 6.4, "bond_A": 2.235, "bader_charge_e": 2.23, "mean_born_charge_e": 4.0, "shift_against_O_pm_per_MV_per_cm": 1.14, "shift_against_O_pm_per_percent_of_strain": -2.32}, "Hf": {"coordination": 6.7, "bond_A": 2.109, "bader_charge_e": 2.72, "mean_born_charge_e": 5.21, "shift_against_O_pm_per_MV_per_cm": 0.92, "shift_against_O_pm_per_percent_of_strain": -1.53}, "Zr": {"coordination": 6.6, "bond_A": 2.12, "bader_charge_e": 2.68, "mean_born_charge_e": 5.3, "shift_against_O_pm_per_MV_per_cm": 0.93, "shift_against_O_pm_per_percent_of_strain": -1.51}, "O": {"coordination": 3.4, "bond_A": 2.119, "bader_charge_e": -1.36, "mean_born_charge_e": -2.63}}, "mean_stress_in_the_plane_GPa": -12.5, "anions'_mean_polar_shift_A": 0.277, "vacancies'_and_guest_anions'_sites": [{"what": "anion vacancy", "bonded_sites": ["Hf", "Y", "Zr"], "nearest_dopant_A": 2.0}], "effective_polar_frequency_per_cm": 310, "ions'_part_of_the_permittivity_33": {"linear": 21.8, "between fields of ±1 MV/cm": 21.9}, "with_the_ions_clamped": {"e33_C_per_m2": 0.61, "C33_GPa": 469}, "ions'_part_of_e33_C_per_m2": {"linear": -2.95, "between strains of ±0.5%": -2.95}}}, "tetragonal (P4₂/nmc)": {"orientation": "It has its fourfold axis at about 55° to the film's normal.", "mean_static_permittivity": {"r²SCAN+rVV10": 20.7, "LDA": 29.6}, "static_permittivity_normal_to_the_film": {"r²SCAN+rVV10": 18.0, "LDA": 31.8}, "static_permittivity's_principal_values": {"r²SCAN+rVV10": [15.9, 20.1, 25.9], "LDA": [19.7, 32.4, 36.6]}, "mean_optical_permittivity": {"r²SCAN+rVV10": 4.68, "LDA": 5.26}, "gap_eV": {"r²SCAN+rVV10": 4.34, "LDA": 4.09, "HSE06": 5.47}, "lattice_constants_A": {"r²SCAN+rVV10": [5.104, 5.131, 5.307], "LDA": [5.048, 5.032, 5.12]}, "share_of_Hf_and_Zr_with_eight_bonds_of_those_that_vacancies_allow": {"r²SCAN+rVV10": 0.04, "LDA": 0.69}, "no_value": {"r²SCAN": "It distorted past our own limits for counting it as that phase. It ended 0.32 Å rms from the pure tetragonal phase, with 0 atoms over 0.7 Å from its sites, and 33% of the way to the monoclinic phase.", "PBEsol": "It distorted past our own limits for counting it as that phase. It ended 0.33 Å rms from the pure tetragonal phase, with 0 atoms over 0.7 Å from its sites, and 33% of the way to the monoclinic phase."}, "what_explains_them_in_r²SCAN+rVV10": {"angles_deg": [83.6, 86.0, 87.5], "volume_per_cation_site_A3": 34.42, "density_g_per_cm3": 7.887, "by_element": {"Y": {"coordination": 7.1, "bond_A": 2.298, "bader_charge_e": 2.26, "mean_born_charge_e": 3.93, "shift_against_O_pm_per_MV_per_cm": 0.49}, "Hf": {"coordination": 6.4, "bond_A": 2.116, "bader_charge_e": 2.72, "mean_born_charge_e": 5.09, "shift_against_O_pm_per_MV_per_cm": 0.44}, "Zr": {"coordination": 6.3, "bond_A": 2.128, "bader_charge_e": 2.68, "mean_born_charge_e": 5.22, "shift_against_O_pm_per_MV_per_cm": 0.5}, "O": {"coordination": 3.3, "bond_A": 2.132, "bader_charge_e": -1.36, "mean_born_charge_e": -2.58}}, "mean_stress_in_the_plane_GPa": -1.8, "anions'_mean_tetragonal_shift_along_a_b_c_A": [0.0, 0.02, 0.33], "vacancies'_and_guest_anions'_sites": [{"what": "anion vacancy", "bonded_sites": ["Hf", "Hf", "Zr", "Zr"], "nearest_dopant_A": 4.2}], "effective_polar_frequency_per_cm": 315, "ions'_part_of_the_permittivity_33": {"linear": 11.8, "between fields of ±1 MV/cm": 11.8}}}, "monoclinic (P2₁/c)": {"not_found": "It relaxed to a structure nearer to the tetragonal phase. It ended 0.36 Å rms from the pure tetragonal phase, with 3 atoms over 0.7 Å from its sites, and 42% of the way to the monoclinic phase."}}, "changes": {"from": "Hf0.5Zr0.5O2 with Y on 6.25% of the cation sites and compensating vacancies on 1.56% of the O sites, as a (111) film at 0% biaxial strain", "the polar phase's static permittivity normal to the film": {"r²SCAN+rVV10": 0.9, "r²SCAN": 1.0, "PBEsol": 1.0, "LDA": 1.1, "methods_agree_on_the_sign": "yes"}, "the polar phase's e33, in C/m²": {"r²SCAN+rVV10": -0.99, "r²SCAN": -0.77, "PBEsol": -0.95, "LDA": -1.39, "methods_agree_on_the_sign": "yes"}, "the polar phase's d33 with its plane clamped, in pm/V": {"r²SCAN+rVV10": -2.94, "r²SCAN": -3.19, "PBEsol": -3.03, "LDA": -3.33, "methods_agree_on_the_sign": "yes"}, "the tetragonal phase's static permittivity normal to the film, with its fourfold axis at about 55° to the film's normal": {"r²SCAN+rVV10": -26.9, "LDA": -5.4, "methods_agree_on_the_sign": "yes"}}, "r²SCAN+rVV10_structure_of_the_polar_phase": {"cell_A": [[10.369, 0.21, 0.24], [0.16, 10.017, 0.24], [0.16, 0.21, 10.117]], "fractional_positions": {"Y": "0.9913 0.9999 0.9949; 0.7608 0.4866 0.7420", "Hf": "0.9847 0.9915 0.5014; 0.0190 0.7588 0.2519; 0.9858 0.4926 0.4968; 0.0136 0.2573 0.7501; 0.7341 0.7601 0.4967; 0.7334 0.2565 0.4989; 0.5014 0.7629 0.7424; 0.5153 0.7583 0.2488; 0.4869 0.4918 0.0038; 0.4864 0.4892 0.5018; 0.5153 0.2558 0.7538; 0.2660 0.9884 0.2461; 0.2342 0.7583 0.9998; 0.2315 0.7585 0.4978; 0.2323 0.2618 0.0044", "Zr": "0.0168 0.7558 0.7529; 0.9860 0.4928 0.0003; 0.0188 0.2587 0.2543; 0.7635 0.9847 0.7475; 0.7675 0.9918 0.2534; 0.7438 0.7671 0.0181; 0.7657 0.4893 0.2513; 0.7339 0.2594 0.0035; 0.4885 0.9952 0.9936; 0.4857 0.9961 0.4965; 0.5154 0.2578 0.2527; 0.2587 0.9903 0.7490; 0.2640 0.4851 0.7482; 0.2662 0.4903 0.2508; 0.2333 0.2573 0.4996", "O": "0.8654 0.8521 0.8759; 0.8811 0.8469 0.6244; 0.8727 0.8532 0.3785; 0.8800 0.8489 0.1329; 0.9209 0.5960 0.8240; 0.8217 0.5912 0.5554; 0.9374 0.5854 0.3113; 0.8131 0.5855 0.0661; 0.8732 0.3442 0.8776; 0.8824 0.3495 0.6208; 0.8687 0.3545 0.3775; 0.8835 0.3552 0.1272; 0.9268 0.0859 0.7961; 0.8113 0.0819 0.5634; 0.9337 0.0878 0.3204; 0.8125 0.0921 0.0777; 0.6202 0.8557 0.8702; 0.6291 0.8894 0.6234; 0.6159 0.8904 0.3727; 0.6321 0.9002 0.1252; 0.5780 0.6467 0.5875; 0.6860 0.6632 0.3188; 0.5716 0.6567 0.0680; 0.6132 0.3868 0.8776; 0.6271 0.3822 0.6219; 0.6187 0.3942 0.3747; 0.6323 0.3943 0.1272; 0.6722 0.1426 0.8340; 0.5643 0.1549 0.5730; 0.6816 0.1589 0.3264; 0.5612 0.1597 0.0728; 0.3657 0.8536 0.8718; 0.3784 0.8512 0.6185; 0.3678 0.8516 0.3711; 0.3875 0.8529 0.1192; 0.4497 0.5873 0.8212; 0.3238 0.5923 0.5729; 0.4365 0.5884 0.3203; 0.3204 0.5905 0.0714; 0.3684 0.3532 0.8750; 0.3823 0.3500 0.6247; 0.3712 0.3562 0.3778; 0.3812 0.3518 0.1252; 0.4306 0.0823 0.8108; 0.3144 0.0866 0.5683; 0.4324 0.0859 0.3154; 0.3189 0.0873 0.0652; 0.1212 0.8833 0.8677; 0.1316 0.8929 0.6211; 0.1175 0.8947 0.3730; 0.1408 0.8883 0.1277; 0.1871 0.6515 0.8247; 0.0698 0.6540 0.5723; 0.1850 0.6587 0.3248; 0.0644 0.6619 0.0689; 0.1168 0.3913 0.8732; 0.1323 0.3928 0.6253; 0.1194 0.3934 0.3741; 0.1354 0.4017 0.1253; 0.1761 0.1535 0.8308; 0.0646 0.1584 0.5674; 0.1887 0.1588 0.3210; 0.0721 0.1695 0.0804"}}, "notes_on_the_results": {"doubts": ["In every method the tetragonal cell has distorted with the cell's own period, and only 4 to 69% of the Hf and Zr that could have eight bonds keep them. That can halve its permittivity."]}, "run_times": ["one phase's search with PET-MAD, and its r²SCAN+rVV10 relaxations in our DFT code, 3 runs (95 atoms): 742 to 1,183 s each on 4 vCPUs (AMD EPYC).", "one phase's search with PET-MAD, and its r²SCAN+rVV10 relaxations in our DFT code, 3 runs (95 atoms): 990 to 1,375 s each on 8 vCPUs (AMD EPYC).", "one phase's r²SCAN+rVV10 relaxations in our DFT code as a clamped film, with starts and steps from PET-MAD, 3 runs (95 atoms): 142 to 2,123 s each on 8 vCPUs (Intel Xeon).", "r²SCAN+rVV10 relaxations and responses to fields and strains, for 2 phases, in our DFT code (95 atoms): 2,101 s on 16 vCPUs (AMD EPYC).", "the phases relaxed again in r²SCAN, in our DFT code, with steps from PET-MAD (95 atoms): 156 s on 8 vCPUs (AMD EPYC).", "r²SCAN relaxations and responses to fields and strains, for 1 phase, in our DFT code (95 atoms): 3,434 s on 16 vCPUs (Intel Xeon).", "the phases relaxed again in PBEsol, in our DFT code, with steps from PET-MAD (95 atoms): 119 s on 8 vCPUs (AMD EPYC).", "PBEsol relaxations and responses to fields and strains, for 1 phase, in our DFT code (95 atoms): 900 s on 16 vCPUs (Intel Xeon 6975P-C).", "the phases relaxed again in LDA, in our DFT code, with steps from PET-MAD (95 atoms): 211 s on 8 vCPUs (AMD EPYC).", "LDA relaxations and responses to fields and strains, for 2 phases, in our DFT code (95 atoms): 1,202 s on 16 vCPUs (Intel Xeon).", "HSE06 single points in our DFT code, with a search for lower electronic states (95 atoms): 1,162 s on 16 vCPUs (Intel Xeon Platinum 8375C)."]}